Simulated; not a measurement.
{"formula": "Ca3Cu4Al2", "space_group": "C2/m", "property": "surface energy and work function", "of": {"face": "(0 0 1)", "termination": "Ca, with Cu at 0.17 Å beneath it as cut"}, "method": {"name": "r²SCAN on a slab", "program": "dft", "known_error": "In our r²SCAN tests, work functions were 0.2 eV too low on average and up to 0.7 (37 faces of 16 crystals), and five elements' mean surface energies within 21% of measurement; compounds' are untested."}, "notes": ["The surface stress is rough: in our test on one face of a metal, it went from 0.8 to 1.9 N/m with the mesh and the thickness.", "The slab is bare and stoichiometric. A learned potential (PET-OMat) chose its cut and starting positions, from which r²SCAN relaxed it. A reconstruction may have been missed, and no other thickness was tried."], "values": {"surface_energy_J_per_m2": 0.85, "work_function_eV": 2.67, "tensile_surface_stress_averaged_over_directions_N_per_m": 1.0, "outer_atoms_move_out_from_slab_middle_A": {"Ca": 0.12}}, "structure": {"cell": {"a": 10.531, "b": 4.254, "c": 8.285, "beta": 101.15}, "sites": [["Ca", "2a", 0, 0, 0], ["Ca", "4i", 0.3753, 0, 0.6173], ["Cu", "4i", 0.0852, 0, 0.6382], ["Cu", "4i", 0.2529, 0, 0.9168], ["Al", "4i", 0.3233, 0, 0.2173]], "relaxed_in": "r²SCAN", "starting_structure": "a calculated one from the Alexandria database", "slab": {"atoms": 18, "thickness_A": 16.3, "surface_cell": {"a": 4.25, "b": 5.68, "gamma": 112.0}}}, "ground_state": {"method": "r²SCAN", "program": "dft", "energy_above_hull_meV_per_atom": 0, "magnetic_order": "none"}, "notes_on_the_results": {"notes": ["The cut breaks 17.9 Ca–Cu (3.09 Å), 13.4 Ca–Ca (3.56 to 3.64 Å), 8.9 Ca–Al (3.25 Å) and 4.5 Cu–Cu (2.62 Å) bonds per nm², for the two new faces together."]}, "run_times": {"this_property": ["The learned potential PET-OMat, first guess at the structure, which DFT may not use (9 atoms): 8 s on 4 vCPUs (AMD EPYC).", "The learned potential PET-OMat, screening and relaxations of candidate slabs, 3 runs (at most 112 atoms): from 25 s (1 face) to 2.9 min (15 faces) on 16 vCPUs (AMD EPYC), summing to 3.8 min.", "r²SCAN relaxation in a fixed cell, 4 runs (cell with vacuum, 4 steps): from 40 s (18 atoms, 81 k-points) to 82 s (54 atoms, 27 k-points) on 16 vCPUs, summing to 3.8 min.", "r²SCAN single point, 8 runs: from 18 s (9 atoms, 1,352 k-points) to 1.9 min (18 atoms, 728 k-points) on 16 vCPUs, summing to 9.1 min.", "Together these used 4.5 vCPU-hours.", "These runs were for 4 cuts of its faces together."]}}